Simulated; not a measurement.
{"property": "capture of carriers at a defect's level", "host": "wurtzite AlN", "formula": "AlN", "space_group": "P6_3mc", "defect": "a vacancy of Al next to a vacancy of N", "symbol": "v_Al–v_N", "level": "(0/-1)", "series": ["Capture at the levels of v_Al–v_N in wurtzite AlN", "Capture at the (0/-1) level of v_Al in wurtzite AlN, alone and with a neighbouring defect", "Capture at the (0/-1) level of v_N in wurtzite AlN, alone and with a neighbouring defect"], "method": "Every value is calculated by DFT, and not measured, in our plane-wave PAW DFT code. Each is under its method's name: the screened hybrid HSE06; DD-r²SCAN, which is r²SCAN with a share of 1/ε∞ = 0.236 of unscreened exact exchange; the middle-range hybrid HISS; or plain r²SCAN, whose gap is too narrow. The cell has 160 sites, on r²SCAN's lattice, with one mean-value k-point and smooth cutoffs centred on 480 eV (HSE06 and HISS) and 510 eV (DD-r²SCAN and r²SCAN). Each charge's start came from a search of many sites, shapes and spins in r²SCAN and HSE06, on an earlier build. HSE06 relaxed those starts. To find two states that a downhill path joins, one charge's structure is then given the other charge and relaxed. Each method relaxed both states at those spins, and followed each along the line through the minima, with closed shells kept unpolarised. Lower electronic states were searched for at both minima's structures, and not at the other points. The points take a looser SCF tolerance than the default, which moved a test's energy by under 0.2 meV. Where the carrier leaves its orbital on the defect, the difference of the two curves is extended as a straight line. Levels have Kumagai and Oba's correction (Phys. Rev. B 89, 195205), and count from that method's own band edges. The ions beyond the cell are added, as a second vibration that a point charge displaces, to the relaxation energies, Huang–Rhys factors, light, barriers and cross-sections. Cross-sections follow Alkauskas, Yan and Van de Walle (Phys. Rev. B 90, 075202), on each method's anharmonic curves. All take HSE06's electron–phonon coupling with the bands within 26 meV of the edge, uncorrected for the cell's charge, and a point charge's Sommerfeld factor at HSE06's harmonic mean mass. That analysis is by our own code. There is no spin–orbit coupling, dispersion term, vibrational entropy or narrowing of the gap by vibrations.", "lab_check": {"result": "This kind missed most of the marks that were set before it was compared with measurements. Only its levels passed. The figures are HSE06's, mostly for Si, Ge and GaN, and no gate oxide or silicon nitride was checked.", "levels": "Passed in HSE06 and DD-r²SCAN, and missed in the other two. 55 of 57 were found, and missed by 0.13 eV on average (10% of the gap), and by up to 0.67. DD-r²SCAN's missed by 0.13, HISS's by 0.18 and r²SCAN's by 0.28. Differences within a host missed by 0.14 eV, which is 90% of their mean size, though those over 0.2 eV had the right sign in 93% of pairs. The only three in oxides (Ga₂O₃ and ZnO) were all about 0.4 eV too shallow (34 to 71% of their depth). HSE06's gaps of GaN and AlN are 8% too narrow, and the other hybrids' 5 to 16% too wide. Oxides' gaps may be further off.", "relaxation_energies": "Missed. 20 were too large by 0.17 eV on average (53% of the measured mean), as an offset and not a factor, and the other hybrids' were larger still. In GaN about 0.07 eV of that comes from how the measured ones are defined. Changes within a host were good to 28%, and those over 0.1 eV had the right sign in 96% of pairs. Ten phonon energies were 37% too low, largely as they leave out the ions beyond the cell.", "light": "Missed. All 16 energies were too low, by 0.45 eV on average (17%; DD-r²SCAN's missed by 12% and HISS's by 11%) and by up to 1.3 in ZnO, though changes over 0.2 eV within a host all had the right sign. Ten widths in GaN were within 11% on average, but their order was unreliable.", "cross_sections": "Missed badly. 30 of 44 got a value. The 16 that release under three times their relaxation energy were off by a median factor of 10, and by up to 10⁵. The other 14 were off by a median factor of about 6,000, and by up to 10¹⁰ or more, nearly all too low, as were all 7 at attractive centres.", "barriers": "Missed. The cross-sections' own had a value for only 11, which missed by 0.02 eV on average, or as much as their size. Of the 16 classical barriers on the curves, 8 were under 0.1 eV, and the rest were 0.12 to 2.3 eV. So a high barrier or a small cross-section here doesn't show that the real capture is slow."}, "known_error": "A random sample, of 69 levels of 25 defects, was repeated in HSE06 in a cell about twice as large, at one k-point. In gaps over 2 eV the levels moved by 0.3% of the gap on average, the relaxation energies by 1.5% of their mean and the barriers by 5% of theirs. In narrower gaps those were 1.3%, 7% and 27%, the last mostly in a few cases. Cross-sections typically moved under twofold, but at worst by over 10⁵ (in Ge). By the later, fuller set of those repeats, about one in nine distances between the minima, and one in seven Huang–Rhys factors, moved by 10% or more. Searching 26 crossings in all coordinates changed their barriers by about 20% of their mean, and lowered 5 by over 0.1 eV. In a small cell, VASP's HSE06 repeated 172 sums of the two relaxation energies to 0.3% of their mean in the wider gaps, and to 0.5% in the narrower. In one more it ended in another electronic state, and was 55% higher. A barrier that rests on an extended curve is rough. Searching 61 defects again, with three times the random moves, found a lower state at 7 of their 183 stable charges (4%).", "definitions": "Q is the mass-weighted distance along the straight line from the higher charge's minimum (x = 0) to the lower's (x = 1). A charge's relaxation energy is its energy at the other's structure above its own minimum. Its phonon energy is from the cell's curvature along Q about that minimum, and its Huang–Rhys factor counts the phonons in its relaxation. A barrier on the curves is the least classical energy at which the two states meet, with the carrier at its band's edge. Tunnelling or a crossing off the line can make a real activation energy far lower, and a repulsive centre's field adds to it. Marcus's is (released − λ)²/4λ, for the mean relaxation energy λ, where the two are within twofold. A capture is inverted if it releases more than the final charge's relaxation energy. Light's energies are vertical ones, between the level and that band's edge. They're given where they lie in the gap and both charges keep the carrier on the defect, and don't show that it glows. A width is at half height, for a Gaussian. It takes one vibration along the line for all those in the cell, and so is narrower than they would give wherever soft and stiff ones both take part. A cross-section is for direct capture by many phonons alone, into one final structure, and is the coefficient over √(3kT/m), with the density-of-states mass. It leaves out capture through excited or hydrogen-like states, other vibrations, Auger capture and light, so a real one can be far larger. The carrier is taken to be in its band, though many oxides trap holes by themselves. A host's atom between the sites, with an empty site beside it, has sometimes just swung aside by about 1 Å, with its bonds whole. A small v is a vacancy.", "notes_with_values_in_HSE06_unless_they_name_another_method": ["Some of these results are doubtful; see the notes after them."], "band_gap_eV": {"HSE06": 5.59, "DD-r²SCAN": 6.65, "HISS": 6.62, "r²SCAN": 4.91}, "level_above_valence_band_eV": {"HSE06": 2.39, "DD-r²SCAN": 2.85, "HISS": 2.91, "r²SCAN": 1.72}, "distance_between_the_minima_u½Å": {"HSE06": 3.2, "DD-r²SCAN": 3.16, "HISS": 3.14, "r²SCAN": 3.16}, "longest_move_of_an_atom_Å": {"HSE06": 0.43, "DD-r²SCAN": 0.43, "HISS": 0.42, "r²SCAN": 0.44}, "part_of_each_relaxation_energy_from_ions_beyond_the_cell_eV": 0.2, "states": [{"charge": 0, "net_spin_μB": 0, "structure_in_HSE06": "A 4-fold site of N is empty. A 4-fold site of Al is empty. The two empty sites are 1.89 Å apart. Of the host's other atoms, these have drawn together: Al–N from 3.08 to 2.27 Å.", "relaxation_energy_eV": {"HSE06": 1.22, "DD-r²SCAN": 1.33, "HISS": 1.42, "r²SCAN": 0.97}, "phonon_energy_meV": {"HSE06": 31, "DD-r²SCAN": 32, "HISS": 33, "r²SCAN": 30}, "Huang_Rhys_factor": {"HSE06": 35.0, "DD-r²SCAN": 37.0, "HISS": 39.0, "r²SCAN": 28.0}}, {"charge": -1, "net_spin_μB": 1, "structure_in_HSE06": "A 4-fold site of N is empty. A 4-fold site of Al is empty. The two empty sites are 1.89 Å apart.", "relaxation_energy_eV": {"HSE06": 1.44, "DD-r²SCAN": 1.46, "HISS": 1.5, "r²SCAN": 1.38}, "phonon_energy_meV": {"HSE06": 35, "DD-r²SCAN": 36, "HISS": 37, "r²SCAN": 35}, "Huang_Rhys_factor": {"HSE06": 37.0, "DD-r²SCAN": 37.0, "HISS": 37.0, "r²SCAN": 35.0}}], "electron_capture": {"reaction": "v_Al–v_N(0) + e⁻ → v_Al–v_N(-1)", "centre": "neutral", "energy_released_eV": {"HSE06": 3.21, "DD-r²SCAN": 3.8, "HISS": 3.71, "r²SCAN": 3.19}, "Marcus's_barrier_eV": {"HSE06": 0.66, "DD-r²SCAN": 1.03, "HISS": 0.87, "r²SCAN": 0.87}, "emitted_light_eV": {"HSE06": 1.77, "DD-r²SCAN": 2.34, "HISS": 2.21, "r²SCAN": 1.81}, "its_width_at_0_K_eV": {"HSE06": 0.56, "DD-r²SCAN": 0.56, "HISS": 0.57, "r²SCAN": 0.55}, "absorbed_light_that_frees_the_carrier_eV": {"HSE06": 4.43, "DD-r²SCAN": 5.13, "HISS": 5.13, "r²SCAN": 4.15}, "doubts_on_the_cross_section": "With the coupling at v_Al–v_N(0) instead, HSE06 gives 3.6e-21 cm².", "direct_multiphonon_cross_section_at_300_K_cm²": {"HSE06": 4.2e-20, "DD-r²SCAN": 3.9e-24, "HISS": 5.8e-23, "r²SCAN": 1.8e-20}, "its_range_among_the_hybrids_in_decades": 4.0, "in_HSE06": {"coupling_eV_per_u½Å": 0.099, "coupling_taken_at": "v_Al–v_N(-1)", "Sommerfeld_factor_at_300_K": 1.0, "coefficient_at_300_K_cm³_per_s": 9e-13, "cross_section_cm²": {"150 K": 6.6e-21, "450 K": 2.8e-19}, "its_activation_energy_near_300_K_eV": 0.1}}, "hole_capture": {"reaction": "v_Al–v_N(-1) + h⁺ → v_Al–v_N(0)", "centre": "attractive", "energy_released_eV": {"HSE06": 2.39, "DD-r²SCAN": 2.85, "HISS": 2.91, "r²SCAN": 1.72}, "barrier_on_the_curves_eV": {"HSE06": "not found, as the level stops moving", "DD-r²SCAN": "not found, as the level stops moving", "HISS": "not found, as the level stops moving", "r²SCAN": "not found, as the level stops moving"}, "Marcus's_barrier_eV": {"HSE06": 0.21, "DD-r²SCAN": 0.38, "HISS": 0.36, "r²SCAN": 0.06}, "emitted_light_eV": {"HSE06": 1.17, "DD-r²SCAN": 1.52, "HISS": 1.49, "r²SCAN": 0.75}, "its_width_at_0_K_eV": {"HSE06": 0.48, "DD-r²SCAN": 0.51, "HISS": 0.56, "r²SCAN": 0.41}, "absorbed_light_that_frees_the_carrier_eV": {"HSE06": 3.82, "DD-r²SCAN": 4.31, "HISS": 4.41, "r²SCAN": 3.1}, "no_cross_section": "The curves give none."}, "agreement_between_methods": {"the_level_lies": {"in the gap's lower half": "HSE06, DD-r²SCAN, HISS and r²SCAN"}, "the_electron's_capture_is": {"inverted": "HSE06, DD-r²SCAN, HISS and r²SCAN"}, "the_hole's_capture_is": {"inverted": "HSE06, DD-r²SCAN, HISS and r²SCAN"}, "range_of_λ_among_the_hybrids_as_percent_of_its_mean": 9}, "atoms_in_HSE06": {"orbital_that_takes_the_carrier": "By Löwdin's projections at x = 0.5 and one k-point, which can make like atoms differ, it has 24% on Al1 (mostly p), 24% on Al2 (mostly p) and 12% on Al3 (mostly p), and 3% on the half of the atoms that is furthest from the defect.", "bonds_and_near_distances_that_change_most_Å_from_0_to_-1": ["Al2–Al3 3.949 → 3.373", "Al1–Al3 3.941 → 3.367", "Al3–N8 2.274 → 2.816", "Al2–Al1 3.776 → 3.319", "Al4–N8 2.003 → 1.924", "N6–Al1 1.798 → 1.844", "Al2–N7 1.798 → 1.842", "Al2–N5 1.810 → 1.852", "Al1–N4 1.811 → 1.853"], "shortest_distances_between_a_vacancy's_neighbours_Å": ["N–N 3.42 → 3.43 (3.11 in the perfect crystal)", "N–N 3.44 → 3.46 (3.07 in the perfect crystal)", "N–N 3.44 → 3.46 (3.07 in the perfect crystal)", "Al–Al 3.78 → 3.32 (3.11 in the perfect crystal)", "Al–Al 3.94 → 3.37 (3.07 in the perfect crystal)", "Al–Al 3.95 → 3.37 (3.07 in the perfect crystal)"], "columns": "atom | place at x = 0, in Å from the defect's middle | move to x = 1, in Å | moments at x = 0 and 1, in μB | Bader charges likewise", "nearest_atoms": ["N1 | 0.75 2.41 -0.34 | 0.01 0.01 0.00 | 0.00 0.01 | -2.41 -2.41", "N2 | 2.46 -0.56 -0.35 | 0.01 0.00 0.00 | 0.00 0.01 | -2.41 -2.41", "N3 | 0.75 0.43 2.47 | 0.01 0.00 0.03 | 0.00 0.01 | -2.42 -2.42", "Al1 | -0.74 -2.61 0.42 | -0.03 0.25 -0.09 | 0.00 0.22 | 2.42 2.12", "Al2 | -2.63 0.67 0.43 | 0.20 -0.15 -0.09 | 0.00 0.21 | 2.42 2.14", "Al3 | -0.74 -0.43 -2.86 | -0.01 -0.01 0.43 | 0.00 0.16 | 2.46 2.30", "N4 | -0.78 -2.25 2.20 | 0.00 0.01 -0.02 | 0.00 0.03 | -2.48 -2.49", "N5 | -2.34 0.45 2.20 | 0.01 -0.01 -0.02 | 0.00 0.03 | -2.49 -2.49", "N6 | 0.80 -3.17 -0.31 | -0.03 0.03 0.01 | 0.00 0.02 | -2.49 -2.49", "N7 | -2.35 2.28 -0.31 | 0.01 -0.04 0.01 | 0.00 0.02 | -2.49 -2.49", "N8 | -0.77 -0.45 -5.14 | 0.00 0.00 -0.11 | 0.00 0.00 | -2.51 -2.49", "Al4 | -0.77 -0.45 -7.14 | 0.00 0.00 -0.03 | 0.00 0.00 | 2.48 2.48"]}, "curves_in_HSE06": {"columns": "x | Q in u½Å | the cell's energy in eV above its own minimum, of v_Al–v_N(0) | of v_Al–v_N(-1). Brackets mark a point that the curve leaves out, as one charge's electrons are changing their state there or before it, and a dash one that wasn't obtained.", "points": ["-1.18 | -3.77 | 2.695 | (5.988)", "-0.95 | -3.02 | 1.476 | 4.557", "-0.68 | -2.17 | 0.654 | 3.288", "-0.36 | -1.15 | 0.162 | 2.176", "0.00 | 0.00 | 0.000 | 1.236", "0.25 | 0.80 | 0.069 | 0.730", "0.50 | 1.60 | 0.270 | 0.343", "0.75 | 2.40 | 0.596 | 0.091", "1.00 | 3.20 | 1.021 | 0.000", "1.31 | 4.21 | (1.602) | 0.161", "1.60 | 5.13 | (2.151) | (0.591)", "2.06 | 6.59 | – | (1.111)", "2.63 | 8.43 | – | (3.505)"]}, "host_crystal": {"primitive_cell_Å": ["3.1071 0.0000 0.0000", "-1.5536 2.6908 0.0000", "0.0000 0.0000 4.9789"], "supercell_matrix": [[-4, 0, 0], [1, -2, 2], [2, 5, 0]], "nearest_image_Å": 12.4, "means_over_directions_in_r²SCAN": {"optical_permittivity": 4.24, "static_permittivity": 8.23, "mean_longitudinal_optical_phonon_meV": 113}, "masses_of_one_band_and_valley_in_HSE06": {"electron": {"density_of_states": 0.3, "harmonic_mean": 0.3}, "hole": {"density_of_states": 1.6, "harmonic_mean": 0.64}}}, "notes_on_the_results": {"notes_with_values_in_HSE06_unless_they_name_another_method": ["At the other charge's structure v_Al–v_N(0) has a lower electronic state than the one whose values are given: by 0.16 eV in HSE06 (net spin 0 μB), 0.26 eV in DD-r²SCAN (net spin 2 μB), 0.16 eV in HISS (net spin 0 μB) and 0.30 eV in r²SCAN (net spin 2 μB).", "In HSE06, DD-r²SCAN, HISS and r²SCAN the level stops moving along the line before it reaches the valence band. An excited state, which an extended curve may follow, or other motions could still take it there, so this doesn't show that holes are captured slowly.", "In r²SCAN the carrier moves to other atoms on the way to the valence band, and the curves follow it. Its first orbital might still reach the band."]}, "run_times": ["HSE06 relaxation and search for lower electronic states in our DFT code, 3 runs (158 atoms): 17 to 20 s each on one H100.", "HSE06 in our DFT code: both charges' relaxations, the points of both curves, and the searches for lower electronic states (158 atoms): 180 s on one H100.", "HSE06 relaxation of the perfect supercell, and band edges in the primitive cell, in our DFT code (160 atoms): 16 s on one H200.", "HSE06 electron–phonon couplings with the band edges in our DFT code (158 atoms): 83 s on one H100.", "DD-r²SCAN in our DFT code: both charges' relaxations, the points of both curves, and the searches for lower electronic states (158 atoms): 224 s on one H100.", "DD-r²SCAN relaxation of the perfect supercell, and band edges in the primitive cell, in our DFT code (160 atoms): 17 s on one H200.", "HISS in our DFT code: both charges' relaxations, the points of both curves, and the searches for lower electronic states (158 atoms): 187 s on one H100.", "HISS relaxation of the perfect supercell, and band edges in the primitive cell, in our DFT code (160 atoms): 34 s on one H200.", "r²SCAN in our DFT code: both charges' relaxations, the points of both curves, and the searches for lower electronic states (158 atoms): 584 s on 32 vCPUs (Intel Xeon 6975P-C).", "r²SCAN relaxation of the perfect supercell, and band edges in the primitive cell, in our DFT code (160 atoms): 12 s on one H200."]}